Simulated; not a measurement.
{"formula": "TaFeIrGa", "space_group": "F-43m", "property": "altermagnetism and spin splitting", "method": {"name": "r²SCAN", "program": "dft", "known_error": "Its classing of a given order agreed with a second analysis for all 137 antiferromagnets in our tests, so it is as sure as the calculated order and structure."}, "notes": ["The values leave out spin–orbit coupling.", "The remaining notes are on the crystal's structure and ground state.", "r²SCAN puts the magnetic metals Cr, Fe and Co too low in energy beside many of their compounds, so one that has been made can seem unstable, most of all where that element is among its competing phases.", "r²SCAN can give a metal moments that are too large, or that the real one lacks, and can choose the wrong order."], "caution": "The crystal's structure or ground state is in some doubt; see the notes after the results.", "structure": {"cell": {"a": 6.121}, "sites": [["Ta", "4a", 0, 0, 0], ["Fe", "4c", 0.25, 0.25, 0.25], ["Ir", "4d", 0.75, 0.75, 0.75], ["Ga", "4b", 0.5, 0.5, 0.5]], "relaxed_in": "r²SCAN", "starting_structure": "a calculated one from the Open Quantum Materials Database"}, "values": {"is_altermagnet": false, "largest_spin_moment_within_a_sphere_μB": 2.09}, "ground_state": {"method": "r²SCAN", "program": "dft", "energy_above_hull_meV_per_atom": 20, "magnetic_order": "antiferromagnetic"}, "notes_on_the_results": {"notes": ["In the calculated order, spins are opposed in 2/3 of the Fe–Fe pairs at 4.33 Å and in none at 6.12 Å. The real crystal's pattern can be another.", "It isn't an altermagnet, since a translation takes one spin's atoms to the other's, which makes the two spins' bands the same at every k-point. None of the orders that were searched is one.", "The remaining notes are on the crystal's structure and ground state.", "In its magnetic order, a distortion strains the crystal by up to 0.9%, which is averaged out in the structure that is given."]}}